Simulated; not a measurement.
{"formula": "HoVO4", "space_group": "I4_1/amd", "property": "relaxed structure and ground state", "method": {"name": "RPBE", "program": "our DFT code", "in_general": "The crystal is relaxed with density functional theory in our DFT code, a plane-wave PAW code, using RPBE, a GGA functional, with spin. DFT starts from a learned potential's guess (PET-MAD or PET-OMat) where that lies near the starting structure, and from the starting structure too where the guess goes far. A few collinear magnetic orders are tried wherever a moment survives, and the relaxation keeps the starting symmetry unless such an order lowers it. All this is at 0 K, for perfectly ordered crystals, without zero-point energy, spin–orbit coupling, a Hubbard U or long-range dispersion forces.", "caveats": ["Holding 4f in the core can leave false steps in formation energy against La and Lu, which keep it in the valence. We haven't measured them in RPBE. A frozen 4f shell overstates the lanthanides' contraction. In our r²SCAN tests against measured cells, insulators' volumes were typically 2% too large with Pr or Nd and 1 to 2% too small with Dy to Tm, against 0.5% too large with Y, La or Lu.", "Our PAW files hold the 4f electrons of Ho in the core, as those of a trivalent ion, so its 4f moments and levels are left out unless a method treats that shell by name."]}, "notes": ["Ho is calculated as trivalent, with its 4f electrons held in the core, so their moment and levels are left out. Its PAW file is pslibrary's, regenerated by Quantum ESPRESSO 7.5's atomic code with an added f projector that was set by agreement with VASP.", "Holding 4f in the core can leave false steps in formation energy against La and Lu, which keep it in the valence. We haven't measured them in RPBE. A frozen 4f shell overstates the lanthanides' contraction. In our r²SCAN tests against measured cells, insulators' volumes were typically 2% too large with Pr or Nd and 1 to 2% too small with Dy to Tm, against 0.5% too large with Y, La or Lu."], "values": {"volume_Å3_per_atom": 13.85, "density_g_per_cm3": 5.59, "formation_energy_eV_per_atom": -2.909, "band_gap_eV": 2.92, "least_direct_gap_eV": 2.92, "magnetic_order_without_4f_moments": "none"}, "structure": {"origin_choice": 2, "cell": {"a": 7.242, "c": 6.338}, "sites": [["Ho", "4a", 0, 0.75, 0.125], ["V", "4b", 0, 0.25, 0.375], ["O", "16h", 0, 0.0664, 0.2009]], "relaxed_in": "RPBE", "starting_structure": "a measured one from the Crystallography Open Database", "before_relaxation": {"space_group": "I4_1/amd", "origin_choice": 2, "cell": {"a": 7.121, "c": 6.293}, "sites": [["Ho", "4a", 0, 0.75, 0.125], ["V", "4b", 0, 0.25, 0.375], ["O", "16h", 0, 0.064, 0.203]]}}, "measured": ["Measured at an unlisted temperature: a = 7.121 Å and c = 6.293 Å (Fuess and Kallel, Journal of Solid State Chemistry 5, 11, 1972; COD 1526061). The relaxed volume is 4.2% larger. In the measured cell, the relaxed fractional coordinates put every atom within 0.03 Å of its measured place."], "notes_on_the_results": {"notes": ["Relaxed HoVO₄: space group I4_1/amd, 12 atoms in the primitive cell, 13.85 Å³ per atom, 5.59 g/cm³", "Neighbours: Ho has 8 O (4 at 2.34 and 4 at 2.46 Å) [distorted HoO₈ triangular dodecahedron]. V has 4 O at 1.73 Å [VO₄ tetrahedron, angles 101 to 114°]. O has 1 V at 1.73 Å and 2 Ho at 2.34 and 2.46 Å. The shortest Ho–V distance is 3.17 Å, Ho–Ho 3.95 Å and V–V 3.95 Å.", "Formation energy: −2.909 eV per atom, from hcp Ho (space group P6_3/mmc), bcc V (space group Im-3m) and O₂ molecules.", "Magnetism: no moments survive from a start with parallel spins. Ho's 4f moment is left out, since its 4f electrons are held in the core.", "Band gap (RPBE): 2.92 eV, direct, at Γ."]}, "run_times": {"this_calculation": ["Our DFT code, RPBE single point, 2 runs (12 atoms): 4 s (6×6×6 k-mesh) and 7 s (4×4×4 k-mesh, spin-polarised) on 4 vCPUs (AMD EPYC).", "Our DFT code, RPBE relaxation (12 atoms, 4×4×4 k-mesh, 7 steps): 19 s on 4 vCPUs (AMD EPYC).", "Our DFT code, RPBE single point with band energies, 2 runs (12 atoms, 4×4×4 k-mesh): 2 s (bands at 9 k-points) and 6 s (bands at 60 k-points) on 4 vCPUs (AMD EPYC).", "Together these used 2.5 vCPU-minutes."]}}